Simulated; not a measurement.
{"formula": "Mg5RuZn6", "space_group": "Cmmm", "property": "orbital make-up of the electronic states", "method": {"name": "r²SCAN, with Löwdin's projections of the states", "program": "our DFT code", "known_error": "In our tests on 61 crystals, our DFT code and VASP agreed within 0.05 eV on a centre and 1 point on a share nine times in ten, but another choice of orbitals often changes a share by 10 to 60% of itself, and typically moves a centre by 0.1 eV, or by 0.3 for an early metal's d and 0.7 for a metal's p."}, "notes": ["Our DFT code projects the states on free atoms' orbitals, made orthogonal by Löwdin's method, and our own script averages over energy, so counts and shares are approximate.", "A shell's centre is the mean energy of the middle 80% of its filled states, over all its element's atoms, and its marks are the means around their 10% and 90% points. Its count includes its share of the bonds, so a formally empty shell has one too.", "In our tests against measurement (in arXiv:1505.05245 and arXiv:2007.11150), r²SCAN put the d states of Zn and Cd 1.6 to 3.2 eV too high.", "Energies are from the Fermi level, and states are counted down to −12 eV, or −17 for Zn 3d. A shell may have gaps between its marks, so its centre is a mean and needn't be a level. Weight in a distant band can pull a mark far out, and the centre too.", "Densities of states are of both spins, and are converged to about 5%, except beside narrow peaks and in dips. Those at the Fermi level are averaged over about 0.1 eV, so beside a steep edge they take in its tail."], "caution": "Some of these results are doubtful; see the notes after them.", "values": {"filled_shells": {"Ru 4d": {"electrons_per_atom": 8.1, "centre_eV": -1.87, "lower_mark_eV": -4.2, "upper_mark_eV": -0.6}, "Zn 3d": {"electrons_per_atom": 10.0, "centre_eV": -7.66, "lower_mark_eV": -7.9, "upper_mark_eV": -7.4}}, "states_at_the_fermi_level_per_eV_per_atom": 0.32, "mean_states_per_eV_per_atom_in_ranges_from_the_fermi_level": {"−1.5 to 0 eV": 0.44, "−0.3 to 0 eV": 0.3, "0 to 0.3 eV": 0.3, "0 to 1.5 eV": 0.3}, "shares_at_the_fermi_level_percent": {"Ru 4d": 23, "Zn 3d": 1, "the rest": 76}, "states_at_the_fermi_level_per_eV_per_atom_of_its_element": {"Ru 4d": 0.87, "Zn 3d": 0.007}}, "structure": {"cell": {"a": 4.539, "b": 13.743, "c": 6.225}, "sites": [["Mg", "2a", 0, 0, 0], ["Mg", "4i", 0, 0.3256, 0], ["Mg", "4j", 0, 0.3365, 0.5], ["Ru", "2d", 0, 0, 0.5], ["Zn", "4l", 0, 0.5, 0.2662], ["Zn", "8n", 0, 0.1587, 0.2643]], "relaxed_in": "r²SCAN", "starting_structure": "a calculated one from the Alexandria database"}, "ground_state": {"method": "r²SCAN", "program": "our DFT code", "energy_above_hull_meV_per_atom": 99, "magnetic_order": "none"}, "notes_on_the_results": {"notes": ["Within 1.5 eV of the Fermi level the density of states, per eV and atom and averaged over about 0.1 eV, is highest (0.59) at −1.10 eV. Within 1.5 eV of the Fermi level it is lowest (0.25) at +0.35 eV.", "The rest of the states lies in shells that aren't named, such as most elements' outer s, or in no orbital, as between the atoms. At the Fermi level it is so large that the named shells are a poor description. Most metals' empty p shells aren't projected on, so their neighbours' counts and shares take in part of that weight."]}, "run_times": {"this_property": ["Our DFT code, r²SCAN single point with density of states (12 atoms, 384 k-points, 2,475-point k-mesh for the density of states): 37 s on 16 vCPUs (AMD EPYC)."]}}